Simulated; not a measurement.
{"formula": "Ga3AlP4", "space_group": "P-43m", "property": "a dopant's or impurity's charge states, levels and formation energy", "of": {"defect": "interstitial Cr"}, "series": ["Guests between the atoms in Ga3AlP4 (P-43m)", "Cr between the atoms in different crystals"], "results": {"r²SCAN": {"method": {"name": "r²SCAN supercell at one k-point, searched from several starting structures in PBEsol, corrected for its size, and set against HSE06's band edges, with the energies of the states that are stable or nearly so from a larger supercell of 96 atoms", "program": "VASP 6.6.1 for the supercells and the alignment of the band edges, and our DFT code for the host's permittivities, gap in HSE06 and competing phases, with our own scripts for the search, the relaxations and the size correction", "known_error": "As it's run here, against 10 measured levels of interstitials (all in Si or Ge), this method was 0.08 eV off on average, or 7% of the gap (18% at worst), where guessing mid-gap is 27% off. Any that it didn't find in the gap (2) count as at its edge. That passed our mark. The tests of the method as it's run here weren't blind: the calculation, and our rules for which values count, were refined after results on those cases had been seen, though nothing was fitted to them. Formation energies were checked only for 8 interstitial 3d metals in Si, and were 0.43 eV (16%) from measured ones on average, and mostly too low.", "formation_energies": "They are VASP's, all raised by 0.04 eV, which is our DFT code's difference from it on single points at a charge of +1, each with its own elements. That is because VASP's PAW files here are lighter."}, "values": {"host_band_gap_in_HSE06_eV": 2.29, "stable_charges": [2, 1, 0], "transition_levels": [{"charges": "+2/+1", "above_valence_band_eV": 0.15, "below_conduction_band_eV": 2.13}, {"charges": "+1/0", "above_valence_band_eV": 2.22, "below_conduction_band_eV": 0.07}], "formation_energy_with_fermi_level_at_valence_band_top_eV": {"+3": 1.2, "+2": 0.81, "+1": 0.96, "0": 3.18}, "formation_energy_with_fermi_level_in_mid_gap_eV": 2.11, "growth_for_these_energies": {"favours_the_defect": "most", "chemical_potentials_from_elements_at_0_K_eV": {"Cr": -0.19}, "in_equilibrium_with": ["solid CrGa₄ from the Materials Project", "solid GaP from the Materials Project", "solid CrP from the Materials Project"]}, "unpaired_electrons": {"+2": 4, "+1": 5, "0": 4}, "capture_of_a_carrier": {"charge_before": 2, "captures": "electron", "zero_phonon_line_eV": 2.13, "relaxation_energy_eV": 0.13, "mean_phonon_energy_meV": 40, "huang_rhys_factor": 3.2, "classical_barrier_to_nonradiative_capture_eV": 7.85, "emission_peak_if_radiative_eV": 2.0, "emission_width_at_300_K_eV": 0.21}}, "bader_charges": {"method": "Bader's partition of r²SCAN's density in our DFT code, on VASP's structures and spins, in units of e. They are usually much smaller than formal charges.", "by_the_cell's_charge": {"+2": {"guest": 0.96, "nearest_neighbours": [{"element": "Ga", "count": 4, "mean_charge": 0.89, "in_the_perfect_crystal": 0.92}, {"element": "Al", "count": 2, "mean_charge": 2.2, "in_the_perfect_crystal": 2.21}, {"element": "P", "count": 4, "mean_charge": -1.29, "in_the_perfect_crystal": -1.24}]}, "+1": {"guest": 0.8, "nearest_neighbours": [{"element": "Ga", "count": 4, "mean_charge": 0.88, "in_the_perfect_crystal": 0.92}, {"element": "Al", "count": 2, "mean_charge": 2.2, "in_the_perfect_crystal": 2.21}, {"element": "P", "count": 4, "mean_charge": -1.33, "in_the_perfect_crystal": -1.24}]}, "0": {"guest": 0.74, "nearest_neighbours": [{"element": "Ga", "count": 4, "mean_charge": 0.86, "in_the_perfect_crystal": 0.92}, {"element": "Al", "count": 2, "mean_charge": 2.19, "in_the_perfect_crystal": 2.21}, {"element": "P", "count": 4, "mean_charge": -1.36, "in_the_perfect_crystal": -1.24}]}}}, "second_code": {"method": "Our DFT code repeated the stable states in r²SCAN as single points on VASP's structures and spins, with its own PAW files and its own energies of the elements. It then searched each for a lower electronic state, with the spin free and the atoms held. The structures, the band edges, any change in a larger supercell and any hydrogen-like estimate are taken from the first calculation, so those aren't checked.", "levels_above_valence_band": {"(+2/+1)": {"VASP_eV": 0.15, "dft_eV": 0.18, "difference_as_percent_of_the_gap": 1.1}, "(+1/0)": {"VASP_eV": 2.22, "dft_eV": 2.22, "difference_as_percent_of_the_gap": 0.1}}, "formation_energy_from_the_elements_in_mid_gap": {"VASP_eV": 1.88, "dft_eV": 1.92, "difference_as_percent": 2.4}, "search_by_charge": {"+2": "It found no state more than 0.05 eV lower.", "+1": "It found no state more than 0.05 eV lower.", "0": "It found no state more than 0.05 eV lower."}}}, "HSE06": {"method": {"name": "HSE06 supercell at one k-point, with the atoms relaxed from where r²SCAN left them after a search in PBEsol, and corrected for its size, with r²SCAN's changes of energy in a larger supercell of 96 atoms", "program": "Our DFT code, after the semilocal runs in VASP 6.6.1, with our own scripts for the search, the relaxations and the size correction", "known_error": "As it's run here, against 9 measured levels of interstitials (all in Si or Ge), this method was 0.13 eV off on average, or 12% of the gap (28% at worst), where guessing mid-gap is 26% off. Any that it didn't find in the gap (2) count as at its edge. That missed our pass mark, since it lacked over a fifth of the levels. It gave no value for 1 more. The tests of the method as it's run here weren't blind: the calculation, and our rules for which values count, were refined after results on those cases had been seen, though nothing was fitted to them."}, "values": {"host_band_gap_eV": 2.29, "stable_charges": [2, 1, 0], "transition_levels": [{"charges": "+2/+1", "above_valence_band_eV": 0.11, "below_conduction_band_eV": 2.17}, {"charges": "+1/0", "above_valence_band_eV": 2.2, "below_conduction_band_eV": 0.08, "doubt": "One of its states may have a widely spread carrier, so it is less sure"}]}}, "DD-RSH-CAM": {"method": {"name": "DD-RSH-CAM supercell at one k-point, with the atoms relaxed from where r²SCAN left them after a search in PBEsol, and corrected for its size, with r²SCAN's changes of energy in a larger supercell of 96 atoms", "program": "Our DFT code, after the semilocal runs in VASP 6.6.1, with our own scripts for the search, the relaxations and the size correction", "known_error": "As it's run here, against 9 measured levels of interstitials (all in Si or Ge), this method was 0.23 eV off on average, or 20% of the gap (54% at worst), and mostly too high, where guessing mid-gap is 26% off. Any that it didn't find in the gap (2) count as at its edge. That missed our pass mark, since it lacked over a fifth of the levels. It gave no value for 1 more. The tests of the method as it's run here weren't blind: the calculation, and our rules for which values count, were refined after results on those cases had been seen, though nothing was fitted to them."}, "values": {"stable_charges": null, "transition_levels": null}}}, "agreement": "The functionals r²SCAN and HSE06 agree that this defect can turn positive (a donor level), and that it is stable at a charge of +2, +1 and 0. A level counts here however deep it is, and needn't dope the crystal. The defect has no settled list of charges in DD-RSH-CAM. Of the levels that can be compared, (+2/+1) differs most: r²SCAN and HSE06 put it 7% and 5% of the way up their gaps, and differ by 2% of the gap. Levels that aren't settled in DD-RSH-CAM are left out of this comparison, and may differ more. These results aren't independent: the hybrids start from r²SCAN's structures and spins, or from each other's, and try no other charge, and r²SCAN takes HSE06's band edges.", "formation_energy_from_the_elements_in_mid_gap": {"about": "The guest comes from its element at 0 K, and any atom that it replaces returns to its own, so no compound limits their chemical potentials. The Fermi level is in the middle of HSE06's gap, and each method has its own lowest charge there. The elements have r²SCAN's structures and magnetic orders in each method, but for weak moments and moves worth under 0.05 eV, and any change that r²SCAN found in a larger supercell is added in each. Unless it's noted otherwise, the r²SCAN and rev-vdW-DF2 values are VASP's, shifted by our DFT code's difference from it on single points in r²SCAN. The HSE06 value comes from the same code and supercells as its levels, with no dispersion forces. The rev-vdW-DF2 value comes from single points in VASP on r²SCAN's structures and spins, at each charge within 0.5 eV of the lowest in r²SCAN. HSE06's and rev-vdW-DF2's formation energies haven't been checked against measurements. HSE06's value rests on elemental Cr, and a hybrid is poorly suited to a magnetic metal.", "r²SCAN": {"program": "VASP, shifted towards our DFT code", "charge": 1, "energy_eV": 1.92}, "HSE06": {"program": "our DFT code", "charge": 1, "energy_eV": 1.6, "by_charge_with_fermi_level_at_valence_band_top_eV": {"+2": 0.34, "+1": 0.46, "0": 2.66}}, "rev-vdW-DF2": {"program": "VASP, shifted towards our DFT code", "charge": 1, "energy_eV": 2.38}, "agreement": {"on_the_sign": "they agree", "spread_eV": 0.78, "spread_as_percent_of_the_mean_size": 40}}, "explaining_quantities": {"about": "These are for the first supercell, and the charges that came out stable, except those whose energy is only an estimate. Each functional relaxes from the last one's structure, and stops once it's predicted to gain under 8 meV more (16 in r²SCAN, after its first step), so distances may be a few hundredths of an Å off its own minimum, or still the last one's. One k-point can split bonds that should be equal, by as much as 6% for a soft centre in a narrow gap, and so a splitting of that size doesn't show a real distortion. A guest's move off its site may be false too. Orbitals are Kohn–Sham ones at the supercell's one k-point, which misses the band edges, and count from that functional's own valence-band top with no correction for the cell's charge, so they aren't transition levels. The nearest atoms needn't all be bonded.", "host_band_edges_on_r²SCAN's_structure_with_the_mean_potentials_aligned": {"r²SCAN": {"valence_band_top_eV": 0.0, "conduction_band_bottom_eV": 1.89}, "HSE06": {"valence_band_top_eV": -0.26, "conduction_band_bottom_eV": 2.03}}, "host_static_permittivity_in_r²SCAN_principal_values": [10.9, 10.9, 10.9], "r²SCAN": {"moments_and_shares": "within VASP's atomic spheres", "by_charge": {"+2": {"nearest_atoms_Å": {"P": [2.38, 2.39, 2.42, 2.44], "Ga": [2.79, 2.83, 2.83, 2.85], "Al": [2.84, 2.85]}, "largest_move_of_a_host_atom_Å": 0.12, "the_cell's_moment_μB": 4, "moment_on_the_guest_μB": 3.09, "highest_filled_orbital": {"eV": -0.14, "percent_on_the_guest": 53}, "lowest_empty_orbital": {"eV": 0.12, "percent_on_the_guest": 61}}, "+1": {"no_atom_moved_in_this_functional": true, "nearest_atoms_Å": {"P": [2.42, 2.42, 2.43, 2.43], "Ga": [2.79, 2.79, 2.79, 2.8], "Al": [2.8, 2.8]}, "largest_move_of_a_host_atom_Å": 0.08, "the_cell's_moment_μB": 5, "moment_on_the_guest_μB": 3.43, "highest_filled_orbital": {"eV": 0.22, "percent_on_the_guest": 65}, "lowest_empty_orbital": {"eV": 1.79, "percent_on_the_guest": 25}}, "0": {"no_atom_moved_in_this_functional": true, "nearest_atoms_Å": {"P": [2.41, 2.41, 2.43, 2.44], "Ga": [2.75, 2.77, 2.77, 2.83], "Al": [2.77, 2.78]}, "largest_move_of_a_host_atom_Å": 0.1, "the_cell's_moment_μB": 4, "moment_on_the_guest_μB": 3.25, "highest_filled_orbital": {"eV": 1.7, "percent_on_the_guest": 27}, "lowest_empty_orbital": {"eV": 1.87, "percent_on_the_guest": 21}}}}, "HSE06": {"moments_and_shares": "Hirshfeld's and Voronoi's, in our DFT code", "by_charge": {"+2": {"nearest_atoms_Å": {"P": [2.38, 2.38, 2.42, 2.45], "Ga": [2.79, 2.83, 2.85, 2.87], "Al": [2.84, 2.86]}, "largest_move_of_a_host_atom_Å": 0.12, "the_cell's_moment_μB": 4, "moment_on_the_guest_μB": 3.35, "highest_filled_orbital": {"eV": -0.43, "percent_on_the_guest": 21}, "lowest_empty_orbital": {"eV": 0.83, "percent_on_the_guest": 49}}, "+1": {"nearest_atoms_Å": {"P": [2.44, 2.44, 2.44, 2.44], "Ga": [2.8, 2.8, 2.8, 2.8], "Al": [2.8, 2.8]}, "largest_move_of_a_host_atom_Å": 0.09, "the_cell's_moment_μB": 5, "moment_on_the_guest_μB": 3.82, "highest_filled_orbital": {"eV": -0.02, "percent_on_the_guest": 38}, "lowest_empty_orbital": {"eV": 2.29, "percent_on_the_guest": 7}}, "0": {"nearest_atoms_Å": {"P": [2.43, 2.43, 2.44, 2.45], "Ga": [2.77, 2.78, 2.79, 2.83], "Al": [2.79, 2.79]}, "largest_move_of_a_host_atom_Å": 0.11, "the_cell's_moment_μB": 4, "moment_on_the_guest_μB": 3.69, "highest_filled_orbital": {"eV": 1.97, "percent_on_the_guest": 9}, "lowest_empty_orbital": {"eV": 2.34, "percent_on_the_guest": 6}}}}, "DD-RSH-CAM": {"moments_and_shares": "Hirshfeld's and Voronoi's, in our DFT code", "by_charge": {"+2": {"is_settled": false, "nearest_atoms_Å": {"P": [2.4, 2.4, 2.43, 2.46], "Ga": [2.79, 2.84, 2.86, 2.86], "Al": [2.84, 2.87]}, "largest_move_of_a_host_atom_Å": 0.13, "the_cell's_moment_μB": 4, "moment_on_the_guest_μB": 3.46, "highest_filled_orbital": {"eV": -0.6, "percent_on_the_guest": 8}, "lowest_empty_orbital": {"eV": 1.44, "percent_on_the_guest": 49}}, "+1": {"is_settled": false, "nearest_atoms_Å": {"P": [2.44, 2.45, 2.45, 2.45], "Al": [2.8, 2.8], "Ga": [2.8, 2.8, 2.8, 2.81]}, "largest_move_of_a_host_atom_Å": 0.1, "the_cell's_moment_μB": 5, "moment_on_the_guest_μB": 3.98, "highest_filled_orbital": {"eV": -0.21, "percent_on_the_guest": 29}, "lowest_empty_orbital": {"eV": 2.46, "percent_on_the_guest": 5}}, "0": {"is_settled": false, "nearest_atoms_Å": {"P": [2.44, 2.44, 2.45, 2.45], "Ga": [2.78, 2.79, 2.79, 2.83], "Al": [2.79, 2.8]}, "largest_move_of_a_host_atom_Å": 0.1, "the_cell's_moment_μB": 4, "moment_on_the_guest_μB": 3.9, "highest_filled_orbital": {"eV": 1.98, "percent_on_the_guest": 5}, "lowest_empty_orbital": {"eV": 2.49, "percent_on_the_guest": 4}}}}}, "structure": {"host": {"relaxed_in": "r²SCAN", "relaxed_by": "our DFT code", "cell": {"a": 5.459}, "sites": [["Ga", "3c", 0, 0.5, 0.5], ["Al", "1a", 0, 0, 0], ["P", "4e", 0.25, 0.25, 0.25]], "starting_structure": "an ordered model of a disordered alloy, made by putting other elements into a structure from the Materials Project or the Crystallography Open Database and relaxing it with the learned potential PET-OMat"}, "defect_in_r²SCAN": {"supercell_vectors_Å": [[-5.459, -5.459, 5.459], [-5.459, 5.459, 5.459], [-5.459, 0.0, -10.919]], "the_16_nearest_atoms_from_the_guest_by_charge_Å": {"+2": [["P", 1.4, 1.34, -1.39], ["P", -1.42, 1.34, 1.38], ["P", 1.39, -1.42, 1.38], ["P", -1.41, -1.42, -1.39], ["Ga", 0.0, 2.79, -0.01], ["Ga", 0.02, -0.06, 2.83], ["Ga", -0.04, -0.06, -2.83], ["Al", 2.84, -0.02, 0.02], ["Ga", -0.01, -2.85, -0.01], ["Al", -2.85, -0.04, -0.02], ["P", 1.37, 4.06, 1.38], ["P", -1.39, 4.06, -1.38], ["P", 1.37, 1.35, 4.1], ["P", -1.39, 1.35, -4.11], ["P", 4.12, 1.35, 1.38], ["P", 4.11, -1.41, -1.37]], "+1": [["P", 1.41, 1.39, -1.4], ["P", -1.41, 1.39, 1.4], ["P", 1.41, -1.4, 1.4], ["P", -1.41, -1.4, -1.39], ["Ga", 0.0, 2.79, 0.0], ["Ga", -0.01, 0.0, -2.79], ["Ga", 0.01, 0.0, 2.79], ["Al", 2.8, 0.0, 0.01], ["Ga", 0.0, -2.8, 0.0], ["Al", -2.8, 0.0, 0.0], ["P", 1.37, 4.09, 1.37], ["P", -1.38, 4.09, -1.37], ["P", 1.36, -1.37, -4.11], ["P", -1.38, 1.37, -4.1], ["P", -1.37, -1.37, 4.11], ["P", 1.38, 1.37, 4.1]], "0": [["P", 1.39, -1.41, 1.37], ["P", -1.39, -1.41, -1.37], ["P", 1.41, 1.39, -1.4], ["P", -1.42, 1.39, 1.4], ["Ga", 0.0, 2.75, 0.0], ["Ga", 0.01, 0.02, 2.77], ["Ga", -0.02, 0.02, -2.77], ["Al", 2.77, 0.02, 0.01], ["Al", -2.78, 0.02, -0.01], ["Ga", 0.0, -2.83, 0.0], ["P", -1.36, -1.36, 4.09], ["P", 1.35, -1.36, -4.09], ["P", 4.1, -1.36, -1.36], ["P", 1.37, 4.1, 1.36], ["P", -4.11, -1.36, 1.36], ["P", -1.37, 4.1, -1.37]]}}}, "notes": {"on all the methods": ["Charges from +6 to −2 were calculated, in a supercell of 48 atoms whose images lie 9.5 Å apart. There, at one mean-value k-point, away from Γ, VASP relaxed 190 defect structures with PBEsol, and then, with r²SCAN, the best at each charge that the defect held. A relaxation stops, often at its first step in the second functional, once it is predicted to gain under 4 meV more in the first or 8 meV in the second (16 after its first step), and that gain is counted. One that runs out of steps may have up to 50 meV left. The size correction (after Kumagai and Oba) uses a static permittivity of 10.9. Of the structures in PBEsol, 116 began from random places, at charges of +3, +2, +1, 0, −1 and −2, and eight of these came to no usable end. An earlier best structure at each such charge was also relaxed further in PBEsol, towards a tolerance of 0.2 meV. Where PBEsol left other forms near the best there, the lowest few were relaxed in r²SCAN too. Last, four in PBEsol began from the best structure of a nearby charge. That stage, with its finds carried to nearby charges, lowered the first supercell's own state by 0.17 eV at +3. Since the first supercell's size can decide between close structures, five more of them, at charges of +2, +1, 0 and −1, were relaxed in r²SCAN in a larger one too. No clearly lower state came of that.", "Only its likeliest places and some random ones were calculated, so a lower one may have been missed.", "A guest that takes a host atom's site, and leaves that atom between the others, can count as this defect too, but the search often misses such forms. The values aren't compared with those of the two as separate defects, which may cost less.", "Every value leaves out spin–orbit coupling, which in r²SCAN narrows the host's gap by 0.02 eV (1%).", "The host was relaxed with its symmetry kept. On a coarser k-mesh that both codes took, VASP's gap with the supercell's PAW files differs from our DFT code's in HSE06 by +0.000 eV (+0.0%), and in DD-RSH-CAM by +0.007 eV (+0.3%).", "DD-RSH-CAM's share of exact exchange comes from the electronic permittivity in r²SCAN, and wasn't made self-consistent. Fitted to the screening in the random-phase approximation on r²SCAN's bands, its inverse range is 1.25 Å⁻¹.", "The search can still miss a lower structure. In 91 settled defects of a random sample, twelve further random starting structures at each charge that they held lowered the least energy at some Fermi level by over 0.1 eV in 11, in r²SCAN's first supercell. The median of those falls was 0.4 eV (17% of the gap), and the largest 1.9 eV. Counting unstable charges too, 27 of 424 states fell by over 0.1 eV. This record's search had one more round than was tested there, and how often that still misses a structure wasn't measured.", "At a charge of +3, the search's last stage replaced its earlier state, for a gain of under 0.5 eV. That earlier state could still be the lower in a larger supercell or a hybrid.", "To scale any error here, 0.1 eV is 4.4% of this crystal's gap in HSE06. The tests and other runs of ours that the methods' notes cite mostly used earlier builds of the programs."], "on r²SCAN": ["Aligned by the mean electrostatic potential, HSE06's valence-band top lies 0.26 eV below r²SCAN's, and its conduction-band bottom 0.14 eV above r²SCAN's, whose gap is 1.89 eV with the supercell's settings. Unless it is said below, a deep level stays put while those edges move, so its depth changes by that edge's shift.", "With r²SCAN, VASP also relaxed the states that are stable or nearly so in a larger supercell, of 96 atoms whose images lie 13.4 Å apart, and corrected them likewise. That changed their energies by 0.00 eV at +3, −0.15 eV at +2, +0.01 eV at +1, +0.21 eV at 0 and +0.35 eV at −1. The results include those changes, while the structures and the relaxation that follows a capture are the first cell's. Any other charge takes the change of the nearest one that was repeated. Counting from the valence-band top, the first cell alone gave (+1/0) at 2.02 eV. A still larger cell might move (+2/+1) and (+1/0) by up to as much again, either way.", "At a charge of 0 the electron has a wide orbital made of the band's own states, so that electron's energy is counted from the conduction-band bottom, and moves with it from r²SCAN to HSE06.", "At a charge of +2, with four unpaired electrons and 94% of the atoms' spin on one Cr, it has 4 P at 2.38 to 2.44 Å, 4 Ga at 2.79 to 2.85 Å and 2 Al at 2.84 Å. At a charge of +1, with five unpaired electrons and 91% of the atoms' spin on one Cr, it has 4 P at 2.43 Å, 4 Ga at 2.79 Å and 2 Al at 2.80 Å. At a charge of 0, with four unpaired electrons and 92% of the atoms' spin on one Cr, it has 4 P at 2.41 to 2.44 Å, 4 Ga at 2.75 to 2.83 Å and 2 Al at 2.78 Å.", "These energies put the crystal 3 meV per atom above its competing phases of other formulas, which is within the functional's error, so it is taken as level with them, which narrows the chemical potentials' range or fixes them. From its element at 0 K, whatever else that would form, it costs 0.19 eV less.", "At a charge of +2 the defect can capture an electron from the conduction-band bottom, which frees 2.13 eV. The atoms then move, by 1.1 amu^½ Å in mass-weighted distance, and give 0.13 eV to phonons, so the emission peaks at 2.00 eV. Of that relaxation, 0.02 eV is the correction for the cell's size, mostly for the ions' polarisation beyond it. The motion and its forces are only those within the cell. By the forces that set off that motion, the phonons' mean energy is 40 meV, and so the Huang–Rhys factor is 3.2. That makes the band 0.17 eV wide at half its height in the cold, and 0.21 eV at 300 K. The two states' parabolas cross 7.8 eV up, which is the classical barrier to capture without light. Any error in HSE06's gap passes into these energies. Stiff modes rule the phonons' mean energy, so the Huang–Rhys factor is a lower bound. This isn't the light of a transition within Cr's own d or f shells, which wasn't calculated. In our tests of an earlier version of this method in GaN, emission peaks were 0.15 to 0.9 eV too low, or 4 to 26% of its gap.", "Where Cr has a partly filled d or f shell, its levels are less sure, since r²SCAN misplaces such a shell. That near the valence-band top, and at so high a charge, (+2/+1) may not lie in the gap at all, given the error of the correction for the cell's size.", "With the Fermi level at the valence-band top, the formation energy is 5.67 eV at a charge of +6, 3.81 eV at +5, 2.36 eV at +4, 5.68 eV at −1 and 8.47 eV at −2. By these runs those charges are never stable, and in a larger cell the defect may not keep them.", "At a charge of +3, where it isn't stable, the last carriers may be the band's own, which only so small a cell holds near the defect. The size correction reaches 2.0 eV in the first supercell, so the energy at a charge of +3 is less sure. The level (+2/+1) lies inside r²SCAN's own valence band, and would leave the gap if it moved with that edge to HSE06's.", "The chemical potentials rest on energies at 0 K in r²SCAN, by our DFT code, of the elements, the host and any competing phases, each relaxed within its symmetry and searched for lower magnetic states in small cells. Those phases were picked from lists of known and predicted crystals by earlier calculations and learned potentials' estimates, so one may have been missed. Unmeasured cells that seem to be only the host with a little of the guest weren't counted.", "Only the nearest neighbours are listed, so longer bonds may be left out."], "on HSE06": ["Our DFT code then relaxed the perfect cell and eleven of the defect's structures in HSE06, on the same lattice. The perfect cell's atoms hardly moved. The valence-band top and the gap of 2.29 eV are HSE06's by our DFT code for the crystal's own cell, whose atoms were relaxed likewise, but on a k-mesh and with its symmetry kept. That hardly changed the gap.", "A carrier is widely spread in the hybrid. Such an electron's level is less sure, and for interstitial 3d metals in Si has come out too shallow.", "At each structure's end our DFT code searched for a lower electronic state, with the net spin free. The atoms were held in that search, so it can miss a state that is lower only once they have moved. For the states that count it found none more than 0.03 eV lower.", "With r²SCAN, VASP also relaxed the states that are stable or nearly so in a larger supercell, of 96 atoms whose images lie 13.4 Å apart, and corrected them likewise. That changed their energies by 0.00 eV at +3, −0.15 eV at +2, +0.01 eV at +1, +0.21 eV at 0 and +0.35 eV at −1. HSE06 wasn't run in that cell, and its energies at those charges are given the same changes. A still larger cell might move a level by up to as much again, either way. Any other charge takes the change of the nearest one that was repeated.", "As the Fermi level rises through the gap, the defect's charge goes from +2 to +1, then 0. (+2/+1) lies 0.11 eV above the valence-band top and 2.17 eV below the conduction-band bottom. (+1/0) lies 2.20 eV above the valence-band top and 0.08 eV below the conduction-band bottom. No negative state was found to be stable in the gap (though the crossing (0/−1) lies only 0.17 eV inside the conduction band).", "Counting from the valence-band top, the study from r²SCAN's energies, in the same gap, has (+2/+1) at 0.15 eV; (+1/0) at 2.22 eV.", "At a charge of +2, with four unpaired electrons and 83% of the atoms' spin on one Cr, it has 4 P at 2.38 to 2.45 Å, 4 Ga at 2.79 to 2.87 Å and 2 Al at 2.84 to 2.86 Å. At a charge of +1, with five unpaired electrons and 76% of the atoms' spin on one Cr, it has 4 P at 2.44 Å, 4 Ga at 2.80 Å and 2 Al at 2.80 Å. At a charge of 0, with four unpaired electrons and 79% of the atoms' spin on one Cr, it has 4 P at 2.44 Å, 4 Ga at 2.77 to 2.83 Å and 2 Al at 2.79 Å.", "In HSE06 some of the charge is in a band at a charge of −2, so that state is left out.", "The defect's own relaxation in HSE06 gained 0.10 eV at +6, 0.01 eV at +5, 0.01 eV at +4, 0.01 eV at +3, 0.01 eV at +2, 0.01 eV at +1, 0.02 eV at 0 and 0.01 eV at −1. At a charge of 0 a carrier has a wide orbital, which in so small a cell gains up to 0.13 eV too much by exchange with itself, so it may be bound that much less.", "Where Cr has a partly filled d or f shell, its levels are less sure, since its starting structures and spins come from semilocal functionals, and a hybrid too can misplace such a shell. That near the valence-band top, and at so high a charge, (+2/+1) may not lie in the gap at all, given the error of the correction for the cell's size.", "Only the nearest neighbours are listed, so longer bonds may be left out."], "on DD-RSH-CAM": ["Our DFT code then relaxed the perfect cell and eleven of the defect's structures in DD-RSH-CAM, on the same lattice. The perfect cell's atoms moved by up to 0.01 Å, which gained 0.01 eV, and the defect's structures were given the same moves beforehand. The valence-band top and the gap of 2.38 eV are DD-RSH-CAM's by our DFT code for the crystal's own cell, whose atoms were relaxed likewise, but on a k-mesh and with its symmetry kept. That widened the gap by 0.01 eV. DD-RSH-CAM's share of exact exchange falls from 100% at short range to 11% at long range, which is the inverse of the crystal's electronic permittivity, and is half way between at 0.4 Å.", "At each structure's end our DFT code searched for a lower electronic state, with the net spin free. The atoms were held in that search, so it can miss a state that is lower only once they have moved. At a charge of +6 it found a state 0.60 eV lower, with a net moment of 0.0 μB, which isn't counted, since a carrier is in a band or a wide orbital there, which gains too much by exchange with itself in so small a cell.", "With r²SCAN, VASP also relaxed the states that are stable or nearly so in a larger supercell, of 96 atoms whose images lie 13.4 Å apart, and corrected them likewise. That changed their energies by 0.00 eV at +3, −0.15 eV at +2, +0.01 eV at +1, +0.21 eV at 0 and +0.35 eV at −1. DD-RSH-CAM wasn't run in that cell, and its energies at those charges are given the same changes. A still larger cell might move a level by up to as much again, either way. Any other charge takes the change of the nearest one that was repeated.", "Its levels in DD-RSH-CAM aren't settled, since at a charge of 0 a carrier has a wide orbital, which in so small a cell gains up to 0.2 eV too much by exchange with itself.", "Counting from the valence-band top, the study from r²SCAN's energies, in HSE06's gap of 2.3 eV, has (+2/+1) at 0.15 eV; (+1/0) at 2.22 eV. That puts (+2/+1) 2.13 eV and (+1/0) 0.07 eV below HSE06's conduction-band bottom.", "These further numbers aren't settled. By DD-RSH-CAM's own states, at +6, +5, +4, +3, +2, +1, 0, −1 and −2, (+2/+1) lies 0.30 eV above the valence-band top, and (+1/0) lies 0.08 eV below the conduction-band bottom. The energy of so spread an electron depends on the cell. At its one k-point, the perfect crystal's lowest empty level lies 0.28 eV above the conduction-band bottom, and the electron gains up to 0.21 eV by exchange with itself."]}, "run_times": ["HSE06 single point, with a search for lower states, in our DFT code (48 atoms): 264 s on 8 vCPUs (Intel Xeon).", "HSE06 relaxation, with a search for lower states, in our DFT code, 12 runs (48 to 49 atoms): 112 to 1,250 s each on 8 vCPUs (AMD EPYC, Intel Xeon).", "HSE06 band edges of the host in our DFT code, 2 runs (8 atoms): 19 to 21 s each on 16 vCPUs (Intel Xeon).", "HSE06 relaxation of the host's own cell in our DFT code (8 atoms): 9 s on 8 vCPUs (AMD EPYC).", "DD-RSH-CAM single point, with a search for lower states, in our DFT code (48 atoms): 128 s on 8 vCPUs (AMD EPYC).", "DD-RSH-CAM relaxation, with a search for lower states, in our DFT code, 12 runs (48 to 49 atoms): 82 to 2,366 s each on 8 vCPUs (AMD EPYC, Intel Xeon).", "DD-RSH-CAM band edges of the host in our DFT code, 2 runs (8 atoms): 19 to 20 s each on 16 vCPUs (Intel Xeon).", "DD-RSH-CAM relaxation of the host's own cell in our DFT code (8 atoms): 35 s on 8 vCPUs (Intel Xeon).", "HSE06 single point of a reference in our DFT code (2 atoms): 29 s on 8 vCPUs (AMD EPYC).", "r²SCAN single point, with a search for lower states, in our DFT code, 4 runs (48 to 49 atoms): 41 to 105 s each on 8 vCPUs (AMD EPYC, Intel Xeon).", "r²SCAN single point of a reference in our DFT code (2 atoms): 8 s on 8 vCPUs (AMD EPYC)."]}